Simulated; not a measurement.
{"formula": "Mg3Co3(AsO4)4", "space_group": "P2_1/c", "property": "band gap", "method": {"name": "HSE06, without phonons or spin–orbit coupling", "program": "dft", "known_error": "In our tests on 44 magnetic insulators of 3d metals, HSE06 missed the measured gap, mostly an edge of absorption, by 0.7 eV on average, and was usually too wide."}, "notes": ["Whether the gap is direct is judged in the zone of the magnetic cell, which is twice as large as the crystal's primitive cell and folds its bands.", "Excitations within a partly filled d shell can absorb light far below this gap.", "The remaining notes are on the crystal's structure and ground state.", "r²SCAN+U can choose the wrong magnetic order, or give one to a crystal that really has none."], "caution": "The crystal's structure or ground state is in some doubt; see the notes after the results.", "values": {"band_gap_eV": 4.04, "gap_type": "direct", "least_direct_gap_eV": 4.04, "sizes_of_the_largest_moments_within_atomic_spheres_μB": {"Co": 2.58}}, "structure": {"cell": {"a": 8.397, "b": 5.074, "c": 15.932, "beta": 111.61}, "sites": [["Mg", "2a", 0, 0, 0], ["Mg", "4e", 0.3244, 0.0489, 0.2912], ["Co", "2d", 0.5, 0, 0.5], ["Co", "4e", 0.195, 0.5008, 0.3706], ["As", "4e", 0.038, 0.0128, 0.646], ["As", "4e", 0.4127, 0.5041, 0.6025], ["O", "4e", 0.0198, 0.6827, 0.6273], ["O", "4e", 0.0935, 0.1776, 0.5722], ["O", "4e", 0.1573, 0.6041, 0.8499], ["O", "4e", 0.1873, 0.0991, 0.7488], ["O", "4e", 0.2448, 0.5741, 0.5088], ["O", "4e", 0.3977, 0.5985, 0.6985], ["O", "4e", 0.4259, 0.205, 0.9081], ["O", "4e", 0.5021, 0.6986, 0.8931]], "relaxed_in": "r²SCAN+U (U = 2.3 eV on Co)", "starting_structure": "a calculated one from the Materials Project"}, "ground_state": {"method": "r²SCAN+U", "program": "dft", "energy_above_hull_meV_per_atom": 38, "band_gap_eV": 3.11, "magnetic_order": "antiferromagnetic"}, "notes_on_the_results": {"notes": ["The remaining notes are on the crystal's structure and ground state.", "The electrons with a U may settle in several states, and the search for others didn't end, so a lower one may have been missed."]}, "run_times": {"this_property": ["HSE06 single point (104 atoms, 4 k-points, spin-polarised): 4.4 min on 32 vCPUs (AMD EPYC)."]}}